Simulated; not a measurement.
{"material": "amorphous Si₁O₁.₄₅N₀.₃₆ on Si", "family": "amorphous insulators on silicon, germanium and other cubic channels", "design": {"channel": "Si", "host": "Si", "guest": null, "share": 0.3, "nitrogen": 0.2}, "what": "band alignment of amorphous Si₁O₁.₄₅N₀.₃₆ and Si(001), as the mean of 10 stacks", "method": "A stack is periodic, with two abrupt interfaces on Si(001), and has no native oxide, interlayer, hydrogen or fixed charge. The insulator has just enough extra anions to take the electrons of the faces' cut bonds. The insulator was melted and quenched between the faces by the learned potential PET-MAD, with every mass set to 25 u, under restraints that keep the channel whole, its back bonds free of anions, the anions apart and the film unpolarised. Then r²SCAN relaxed it for up to about eight steps at one k-point, with the channel's inner planes held, and lined up the two sides by the potentials at their atoms. The insulator's edges are medians over 6 cells of the glass alone, which PET-MAD quenched and r²SCAN relaxed. They are from PBE0 with 1/ε∞ of exact exchange, in one snapshot of PET-MAD's zero-point and 300 K vibrations. The channel's edges are HSE06's at r²SCAN's lattice, with the valence edge raised as spin–orbit coupling raises r²SCAN's. The code is our DFT code, but for the channel's lattice and spin–orbit shift and the glass's ε∞, which are VASP's. The optical permittivity is from r²SCAN in VASP.", "check_against_measurements": {"summary": "This method failed its check, against internal photoemission from one group on 12 channels and photoemission from seven groups on silicon. Between channels, a change in the insulator's conduction edge over the channel's valence edge was 0.68 eV off (root mean square), where 0.5 was allowed and predicting no change gives 0.70. A change of insulator was 0.69 eV off for electrons, against 0.64, and 0.87 for holes, against 0.92. Without silica, both were about twice as far off as predicting no change. Against internal photoemission, the conduction edges of insulators other than silica lay 0.5 eV too low on silicon, on average, and 0.5 eV too high on germanium. Barriers for holes were 0.7 eV too high on average, and Al₂O₃'s and HfO₂'s on silicon 0.9 to 2.3 eV too high. Nine of the alloy channels weren't compared, SiGe among them. The channel's gap, which the barrier for electrons subtracts, is unchecked, as are the density, the permittivity and the bonds.", "properties": {}}, "caveats": ["The potential feels no long-range field, and it sets where the ions near the interface end up, and so the interface's dipole. Melting eight pairs again in r²SCAN moved their mean barriers by up to 0.7 eV, and the standard errors leave that out.", "A stack has a gap if r²SCAN gives it over 0.3 eV at its one k-point. The others are averaged in, and the mean is unsound if they are the majority.", "By our own rule, a cell is partly crystallised if its cations' strongest Bragg peak is over half a perfect crystal's. Glassy ones have 0.15 to 0.4 of it, and some lie between.", "The hybrid's gaps of these glasses can miss those of real films by about 2 eV either way. Silica's is 9.9 eV against a measured 8.9 (Afanas'ev and Stesmans, 2000)."], "against_photoemission": "This very pair wasn't compared. In the check's SiO₂ on Si, the insulator's conduction edge over the channel's valence edge is 0.11 eV below the median of 3 series of measurements (whose values span 0.2 eV), and the barrier for holes is 1.13 eV above the median of 5 series of measurements (whose values span 0.5 eV). Nitrogen moves the valence edge, and this design may miss by another amount.", "percent_of_stacks_with_a_gap": 30.0, "channel_gap_ev": 1.117, "values": {"electron_barrier_ev": null, "hole_barrier_ev": null, "insulator_gap_ev": 7.399, "density_g_cm3": 2.407, "optical_permittivity": 2.474}, "standard_errors_of_sampling": {"electron_barrier_ev": 0.184, "hole_barrier_ev": 0.166, "insulator_gap_ev": 0.195, "density_g_cm3": 0.061, "optical_permittivity": 0.042}, "standard_deviation_between_stacks_ev": 0.424, "with_the_glass_edges_from": {"r2scan": {"electron_barrier_ev": null, "hole_barrier_ev": null}, "hse06": {"electron_barrier_ev": null, "hole_barrier_ev": null}, "dielectric_dependent_pbe0_at_rest": {"electron_barrier_ev": null, "hole_barrier_ev": null}}, "partly_crystallised_but_counted_with_the_rest": {"stacks": "0 of 10", "cells_of_the_glass": "0 of 6"}, "definitions": "The barrier for holes is the channel's valence edge less the insulator's, and that for electrons is the insulator's conduction edge less the channel's. By our own rule, the glass's valence edge passes over one filled level for every 20 anions, which in oxides usually puts it 0.2 to 0.7 eV under the highest, and with nitrogen can put it further. Its conduction edge passes over up to as many empty levels that are spread over fewer than ten atoms.", "notes_on_the_results": {"why_null": "Most of this design's stacks have no gap, so charge can cross their interfaces and pin the line-up. The mean barriers are left null, as are those of each stack with no gap."}, "run_times": ["r²SCAN and HSE06 on the channel's crystal in our DFT code (8 atoms): 26 s on 16 vCPUs (Intel Xeon).", "melt, quench and vibrations of the glass with PET-MAD, 6 runs (121 atoms): 1,526 to 1,768 s each on 4 vCPUs (Intel Xeon).", "r²SCAN relaxation of the glass in our DFT code, 6 runs (121 atoms): 119 to 493 s each on 16 vCPUs (AMD EPYC, Intel Xeon).", "levels of the glass in our DFT code, once with HSE06 and twice with dielectric-dependent PBE0, 6 runs (121 atoms): 172 to 542 s each on 16 vCPUs (AMD EPYC, Intel Xeon).", "melt and quench of the insulator on the channel with PET-MAD, 10 runs (235 atoms): 713 to 1,430 s each on 16 vCPUs (AMD EPYC, Intel Xeon).", "r²SCAN relaxation of the stack in our DFT code, 10 runs (235 atoms): 119 to 239 s each on 16 vCPUs (AMD EPYC, Intel Xeon)."]}